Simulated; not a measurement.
{"formula": "CaBe2P2", "space_group": "P-3m1", "property": "large polarons", "method": {"name": "r²SCAN, by Fröhlich's model and Feynman's solution of it, from the band masses, the Born charges and the vibrations at Γ", "program": "dft", "known_error": "In our tests on six simple semiconductors and halides, the electrons' coupling lay within 20% of the value that follows from measurements in five (listed by Devreese, arXiv:cond-mat/0004497) and was half of it in CuCl (whose measured phonon we took from memory), and holes, edges of d or f bands and compounds of Pb, Bi or Po weren't tested."}, "notes": ["Masses are in electron masses, at the polar phonons' energy from each band edge, and α is the Fröhlich coupling. The model leaves out short-range forces, which can trap a carrier whatever its α."], "caution": "Some of these results are doubtful; see the notes after them.", "values": {"electron_frohlich_coupling": 0.667, "electron_polaron_binding_meV": 34, "electron_polaron_mass_m_e": 0.55, "hole_frohlich_coupling": 0.456, "hole_polaron_binding_meV": 23, "hole_polaron_mass_m_e": 0.4, "mean_longitudinal_polar_phonon_meV": 51}, "structure": {"cell": {"a": 3.742, "c": 6.604}, "sites": [["Ca", "1a", 0, 0, 0], ["Be", "2d", "1/3", "2/3", 0.3777], ["P", "2d", "1/3", "2/3", 0.7158]], "relaxed_in": "r²SCAN", "starting_structure": "a calculated one from the Materials Project"}, "ground_state": {"method": "r²SCAN", "program": "dft", "energy_above_hull_meV_per_atom": 0, "magnetic_order": "none"}, "notes_on_the_results": {"notes": ["ε∞ is 8.61 and ε₀ is 14.2, and 1/ε∞ − 1/ε₀, as a mean over directions, is 0.0453. The longitudinal polar modes that screen most lie between 28 and 70 meV.", "Electrons, at M: the conductivity mass is 0.45, and α uses ⟨√m⟩² = 0.75. Summed over the polar modes, α is 0.67, and with a mean phonon of 51 meV the length √(ħ/2mω) is 10.0 Å. The polaron is bound by 34.1 meV, and its mass is 0.55. With the band's anisotropy, the coupling is taken to add to the polaron's mass as α = 1.13 would in a round band. By direction and band, the masses run from about 0.16 to 9.0 or more, so one mass stands for them only roughly.", "Holes, at Γ: the conductivity mass is 0.37, and α uses ⟨√m⟩² = 0.36, over 2 bands. Summed over the polar modes, α is 0.46, and with a mean phonon of 51 meV the length √(ħ/2mω) is 14.4 Å. The polaron is bound by 23.2 meV, and its mass is 0.40. By direction and band, the masses run from about 0.15 to 0.94 or more, so one mass stands for them only roughly.", "With so narrow a calculated gap, ε∞ and a light band's mass can be far off, and the polarons' values with them.", "The remaining notes are on the crystal's structure and ground state.", "At its size, the gap in r²SCAN is typically 20 to 40% too narrow, by our tests, and can be under half the real one."]}, "run_times": {"this_property": ["r²SCAN DFPT Γ-point phonons, permittivity and Born charges with their ground state (5 atoms, 196 k-points, 600-point k-mesh for the density and further k-points of its own for the field's response): 53 s on 4 vCPUs (Intel Xeon).", "r²SCAN single point with band energies, 2 runs (5 atoms, 144 k-points): 6 s (bands at 98 k-points) and 6 s (bands at 56 k-points) on 4 vCPUs (Intel Xeon).", "Together these used 4.3 vCPU-minutes."]}}